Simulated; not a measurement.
{"formula": "Ac2MgSnO6", "space_group": "P2_1/c", "property": "refractive index and optical absorption", "method": {"name": "r²SCAN by independent particles, moved to HSE06's gap, without excitons, local fields, phonons or spin–orbit coupling", "program": "dft", "known_error": "In our tests on 54 crystals with direct gaps over 1.2 eV, it missed the refractive index measured below the gap by 3% on average, while Abbe numbers were about a quarter too high, and absorption near the edge was often only half the measured."}, "notes": ["The remaining notes are on the crystal's structure and ground state.", "The gap in r²SCAN is typically 20 to 30% too narrow, by our tests."], "caution": "Some of these results are doubtful; see the notes after them.", "values": {"refractive_index_at_long_wavelengths": 1.98, "electronic_permittivity": 3.92, "refractive_index_at_589_nm": 2.01, "refractive_index_at_589_nm_by_polarisation": {"nearly perpendicular to the ab plane": 2.0, "along b": 2.01, "at 8° from a": 2.02}, "birefringence_at_long_wavelengths": 0.018, "birefringence_at_589_nm": 0.019, "abbe_number": 48, "onset_of_direct_absorption_at_1_per_μm_eV": 5.66, "onset_above_band_gap_eV": 0.28, "onset_of_direct_absorption_at_10_per_μm_eV": 6.22, "direct_absorption_at_589_nm_per_μm": 0, "efficiency_of_an_ideal_solar_cell_0.5_μm_thick_by_direct_absorption_percent": 0.0}, "structure": {"cell": {"a": 5.771, "b": 5.756, "c": 9.972, "beta": 125.32}, "sites": [["Mg", "2a", 0, 0, 0], ["Ac", "4e", 0.2439, 0.0218, 0.7497], ["Sn", "2d", 0.5, 0, 0.5], ["O", "4e", 0.1885, 0.2235, 0.4621], ["O", "4e", 0.2389, 0.7254, 0.4617], ["O", "4e", 0.3221, 0.0123, 0.2516]], "relaxed_in": "r²SCAN", "starting_structure": "a calculated one from the Alexandria database"}, "ground_state": {"method": "r²SCAN", "program": "dft", "energy_above_hull_meV_per_atom": 0, "magnetic_order": "none"}, "notes_on_the_results": {"notes": ["Every transition is moved up by 0.88 eV, which makes the least direct gap 5.62 eV, as in HSE06. The band gap in HSE06 is 5.38 eV, and without phonons nothing is absorbed between the two.", "The transition across r²SCAN's least direct gap, at Γ, is allowed: its Kane energy 2|p|²/m is 3.28 eV, as a mean over polarisations. Another strong transition lies only 0.07 eV higher, and isn't counted.", "The polarisations' onsets lie close together: their spread, from where one reaches 1 per μm to where all do, is 0.08 eV.", "Up to 13 eV, the mean ε₂, smoothed by 0.1 eV, has a peak of 6.5 at 8.8 eV.", "Spin–orbit coupling, which is left out, narrows the least direct gap by 0.10 eV, and may move the onsets by as much.", "The onsets share the error of HSE06's gap. In our tests on crystals other than halides to which it gave 4 to 6 eV, HSE06 missed 14 measured band gaps by 0.4 eV on average, nearly always too narrow, and 28 edges of absorption by as much, either way."]}, "run_times": {"this_property": ["HSE06 single point with band energies (20 atoms, 24 k-points, bands at 6 k-points): 13 s on 32 vCPUs (AMD EPYC).", "r²SCAN single point with independent-particle optics, 2 runs (20 atoms, 75 k-points): 21 s (1 k-point for the optics, 86 empty bands) and 6.8 min (107 empty bands, k·p interpolation between the k-points) on 4 vCPUs (AMD EPYC).", "Together these used 36 vCPU-minutes."]}}